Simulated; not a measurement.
{"formula": "ScPO4·2H2O", "space_group": "P2_1/c", "property": "band gap under pressure", "method": {"name": "r²SCAN, from cells of slightly less and more volume with the shape and atoms relaxed, at 0 K", "program": "dft", "known_error": "In our tests of r²SCAN on nine mostly stiff crystals without moments, the gap's dE/d ln V was on average 1.0 eV from the measured one and its dE/dP 7 meV per GPa, though a soft crystal's error per GPa can be many times that."}, "notes": ["The remaining notes are on the crystal's structure and ground state.", "The gap in r²SCAN is typically 20 to 30% too narrow, by our tests."], "values": {"gap_slope_with_pressure_meV_per_GPa": 53.2, "gap_slope_with_log_volume_eV": -3.06, "least_direct_gap_slope_with_log_volume_eV": -3.06, "hydrostatic_bulk_modulus_GPa": 57.5}, "structure": {"cell": {"a": 5.423, "b": 10.295, "c": 10.239, "beta": 119.6}, "sites": [["Sc", "4e", 0.1201, 0.1733, 0.2047], ["H", "4e", 0.0959, 0.0435, 0.7543], ["H", "4e", 0.3607, 0.1616, 0.5248], ["H", "4e", 0.3599, 0.5454, 0.2899], ["H", "4e", 0.412, 0.6897, 0.0226], ["P", "4e", 0.269, 0.6457, 0.6792], ["O", "4e", 0.0783, 0.6777, 0.747], ["O", "4e", 0.1454, 0.7046, 0.5212], ["O", "4e", 0.1601, 0.5475, 0.2639], ["O", "4e", 0.2935, 0.497, 0.6735], ["O", "4e", 0.4023, 0.1495, 0.4432], ["O", "4e", 0.4347, 0.2046, 0.7188]], "relaxed_in": "r²SCAN", "starting_structure": "a measured one from the Crystallography Open Database"}, "ground_state": {"method": "r²SCAN", "program": "dft", "energy_above_hull_meV_per_atom": 3, "band_gap_eV": 5.6, "magnetic_order": "none"}, "notes_on_the_results": {"notes": ["With 2% less and more volume (steps of 0.02 in ln V), and the shape and atoms relaxed, the pressure changes by +1.15 and −1.15 GPa, which is a bulk modulus of 57.5 GPa. Each 1% of volume changes a by 0.30%, b by 0.34% and c by 0.48%, and the angles too.", "The r²SCAN gap changes by +57 meV when squeezed and by −65 meV when stretched, so dE/d ln V is −3.06 eV and dE/dP is 53.2 meV per GPa.", "The gap stays direct, so the least direct gap has nearly the same slope."]}, "run_times": {"this_property": ["r²SCAN relaxation in a fixed cell, 9 runs (48 atoms, 84 k-points): from 26 s (2 steps) to 54 s (7 steps) on 16 vCPUs (AMD EPYC), summing to 6.0 min.", "r²SCAN single point with band energies, 3 runs (48 atoms, 24 k-points, bands at 68 k-points): 17 to 21 s each on 16 vCPUs (AMD EPYC), summing to 59 s.", "Together these used 1.9 vCPU-hours."]}}